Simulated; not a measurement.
{"formula": "TiRuAs", "space_group": "P-62m", "property": "optical response and colour of a metal", "method": {"name": "r²SCAN", "program": "dft", "known_error": "In our tests on 21 metals, its reflectance near 633 nm missed the measured one by 4 percentage points in the median, but by 19 to 28 in copper, TiN and AuAl₂, and in an earlier test by 38 in VN."}, "notes": ["The spectrum is that of independent particles, without local fields or spin–orbit coupling. The free electrons' damping isn't calculated, but taken as 0.1 eV. The transitions between bands are smeared by 0.1 eV, and their lifetimes, which would smooth peaks and dips, are left out.", "A reflectance is a flat surface's at normal incidence, and the colour is that of its mirror reflection in daylight. They and ε are means over polarisations. The film is free-standing and has that mean ε, and the sunlight is AM1.5G. The sphere is far smaller than the wavelength, and a value for a range is a mean over photon energy.", "The lowest plasmon is taken as the first energy at which ε₁ rises through zero with an ε₂ under 2, or under 5 if that zero is sharp. The strongest peak of energy loss can lie far higher. Over 8 eV ε₁ often grazes zero, so the plasmon can be many eV wide, and another zero could have counted. Its energy hasn't been tested against measurement."], "caution": "The crystal's structure or ground state is in some doubt; see the notes after the results.", "structure": {"cell": {"a": 6.404, "c": 3.776}, "sites": [["Ti", "3f", 0.4187, 0, 0], ["Ru", "3g", 0.7507, 0, 0.5], ["As", "1a", 0, 0, 0], ["As", "2d", "1/3", "2/3", 0.5]], "relaxed_in": "r²SCAN", "starting_structure": "a calculated one from the Open Quantum Materials Database"}, "values": {"unscreened_plasma_energy_of_free_electrons_eV": 2.55, "least_unscreened_plasma_energy_over_polarisations_eV": 1.79, "polarisation_of_plasmon_and_onset": "along c", "lowest_plasmon_eV": 21.43, "interband_onset_eV": null, "reflectance_percent": {"450 nm": 52, "550 nm": 56, "633 nm": 55, "650 nm": 55}, "permittivity_at_633_nm": {"ε1": 9.1, "ε2": 28}, "interband_ε2": {"0.5 eV": 54, "0.75 eV": 37, "1 eV": 29, "1.25 eV": 28, "1.5 eV": 27, "2 eV": 28, "3 eV": 19, "5 eV": 8.8}, "colour_CIELAB": {"L*": 79, "a*": -2, "b*": 3, "C*": 4}, "sunlight_absorbed_by_an_opaque_piece_percent": 45, "daylight_through_a_10_nm_film_percent": 16, "width_of_hyperbolic_range_eV": 0.0, "absorption_of_a_small_sphere_in_water_um2_per_um3": {"400 to 700 nm": 11, "700 to 1350 nm": 3.9}, "mean_interband_ε2_from_800_to_2500_nm": 33}, "ground_state": {"method": "r²SCAN", "program": "dft", "energy_above_hull_meV_per_atom": 35, "magnetic_order": "none"}, "notes_on_the_results": {"notes": ["The free electrons' plasma energy is 2.55 eV (1.8 across c and 3.6 along c). The plasmon is given for light polarised along c, where the crystal conducts best. That polarisation's ε₁ first rises through zero at 0.68 eV, but with an ε₂ of 36 that is too damped to count as a plasmon. The lowest zero that is sharp, or has little loss, is the plasmon at 21.43 eV.", "Up to 8 eV, the mean ε₂ of the transitions between bands has a local peak of 11 at 5.5 eV. For light polarised along c, the ε₂ of the transitions between bands is already over 1 at 0.3 eV, the lowest energy that is looked at, so no onset is given. A clear window, in which it stays under 1 just above the plasmon, is looked for only where the plasmon lies under 5 eV.", "At 633 nm, depending on the polarisation, it reflects 58% across c and 50% along c, a contrast of 8 points.", "The absorption of a small sphere of it in water has no strong, clear peak between 0.5 and 5 eV, but rises to 46 μm² per μm³ by 5 eV. The sphere's plasmon needs ε₁ near −3.5 and a small ε₂.", "From 2.91 eV to 3.47 eV, ε₁ is negative for one polarisation and positive for another, and that is the widest of several such stretches. But to count as hyperbolic it has to be larger in size than ε₂ in both, and no such range is 0.05 eV wide. Within that stretch it comes nearest at 3.24 eV, where ε is −3.4 + 19i across c and 2.5 + 17i along c.", "The remaining notes are on the crystal's structure and ground state.", "Another structure of this formula, one from the Materials Project in space group Ima2, lies 15 meV per atom below the crystal."]}, "run_times": {"this_property": ["r²SCAN single point with independent-particle optics (9 atoms, 588 k-points, 138 bands, k·p interpolation between the k-points): 1.8 min on 4 vCPUs (AMD EPYC)."]}}